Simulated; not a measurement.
{"formula": "RbPtPb2", "space_group": "Cmcm", "property": "Bader charges", "method": {"name": "r²SCAN, with Bader's analysis of the density", "program": "our DFT code", "known_error": "In our tests on over 100 crystals, our DFT code's and VASP's mean charges of an element differed by 0.01 e in the median, and by about 0.3 e at most, in perchlorates, where our DFT code's match a calculation with all the electrons."}, "notes": ["A Bader charge is not an oxidation state: in a salt it's usually smaller, and in an alloy it also counts how the atoms share the space.", "Our own script averages the atoms' charges, and gives any maximum of the density on a bond between two like atoms of a non-metal or metalloid to those atoms.", "Electrons between the atoms, as in an electride, count as an atom's unless the density has a maximum there.", "The values leave out spin–orbit coupling."], "structure": {"cell": {"a": 4.505, "b": 13.303, "c": 8.131}, "sites": [["Rb", "4c", 0, 0.0447, 0.25], ["Pt", "4c", 0, 0.7747, 0.25], ["Pb", "8f", 0, 0.3348, 0.051]], "relaxed_in": "r²SCAN", "starting_structure": "a calculated one from the Alexandria database"}, "values": {"mean_charges_e": {"Rb": 0.74, "Pt": -1.01, "Pb": 0.14}, "mean_basin_volumes_Å3": {"Rb": 28.1, "Pt": 28.4, "Pb": 32.6}}, "ground_state": {"method": "r²SCAN", "program": "our DFT code", "energy_above_hull_meV_per_atom": 0, "magnetic_order": "none"}, "run_times": {"this_property": ["Our DFT code, r²SCAN single point with Bader charges (8 atoms, 400 k-points): 24 s on 4 vCPUs (Intel Xeon)."]}}